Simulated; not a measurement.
{"material": "a (110) superlattice of perovskite BaTiO₃ and BaSnO₃, with 3 and 1 planes of cations in turn, stress-free", "wanted": "its permittivity, soft modes and gap, as a capacitor's dielectric", "series": ["a (110) superlattice of perovskite BaTiO₃ and another oxide, with 3 and 1 planes of cations in turn, stress-free: that oxide changes", "a (hkl) superlattice of perovskite BaTiO₃ and BaSnO₃, with 3 and 1 planes of cations in turn, stress-free: the layers' plane changes", "a (110) superlattice of perovskite BaTiO₃ and BaSnO₃, stress-free: the number of planes of each changes"], "method": "Plane-wave PAW DFT in VASP 6.6.1 (a patched build, r10), at 0 K and without spin, in a neutral periodic cell, Ba₈Ti₆Sn₂O₂₄. It has a cutoff of 600 eV, mostly the GW potentials, a correction for Pulay stress, and 8 k-points, moved a quarter of a step off Γ. The learned potential PET-MAD searched for distortions from 34 shaken starts, and PBEsol relaxed its lowest 3 minima and went on from the lowest. Each functional relaxed the atoms and the lattice itself, and went on downhill wherever a vibration at Γ was unstable, alone or with a strain, whose stiffness was taken from the learned potential. So only distortions with this cell's period were tried. Force constants are by central differences: along all 117 directions in PBEsol, and along the soft and polar ones (14 in r²SCAN+rVV10 and 14 in the LDA) in the others, with PBEsol's between the rest. Optical permittivities and Born charges are by perturbation theory, which VASP doesn't have for meta-GGAs. So each permittivity that is labelled r²SCAN+rVV10 has that functional's structure and forces, but PBEsol's optical part and Born charges on that structure. For fields of 1 MV/cm, the atoms are relaxed at fixed strain under the field's forces on their zero-field Born charges, with the symmetry that the field leaves. Gaps are on a finer mesh through Γ. A hybrid's is for the r²SCAN+rVV10 structure, as PBEsol's gap there plus the hybrid's change from it on a coarse mesh. The dielectric-dependent hybrid is PBE0 with its share of exact exchange set to 1 over PBEsol's mean optical permittivity there.", "definitions": "Permittivities are relative and at fixed strain, for one domain with classical ions at 0 K, and have no part from moving walls, hopping defects or carriers. a, b and c are the conventional axes of the ideal perovskite structure, as this cell deforms them. Where it shears them, values along a, b and c are along the three perpendicular directions that lie nearest to them. A mean is a third of the trace. A numerical range is for every force constant being 0.1 eV/Å² stiffer or softer, and a permittivity is given as over a value where a direction that carries a dipole is too flat to resolve. The permittivity between two fields is the change in electric displacement over the change in field, each applied to the relaxed cell. An axis's soft mode is the lowest transverse vibration that gives at least a tenth of the ions' permittivity along it, or else the one that gives most. Where several give about a tenth, a slight change in the forces can change which that is. A negative frequency is an imaginary one. A polar distortion is one that allows a polarisation which the ions on their ideal sites wouldn't, and may be only a dopant's off-centring. Shifts are from the nearest ideal sites, less the anions' mean shift. Their polarisation has no part from the electrons, and includes that of the atoms that move around a dopant or vacancy, which isn't ferroelectricity. Space groups hold within 0.012 Å, and coordinations are Hoppe's effective ones. A cell's framework is the bonds of the cations on Ti's sites, up to 1.3 times each one's mean length. The cell counts as its phase while it keeps most of the ideal framework's bonds, gains few others, and keeps roughly its shape, so it may be tilted, distorted, or rebuilt around a dopant.", "known_errors": ["Against measurements, where the first method is judged by marks that were set beforehand. In these checks alone, a cell with any polar distortion counts as having a 1/ε of 0, since none of the measured crystals is ferroelectric.", "1/ε of titanates and KTaO₃ at room temperature, in r²SCAN+rVV10, PBEsol and the LDA: 5 values are off by a mean 46%, 61% and 32%, or with signs −43%, −61% and −12% (mark 20%). That misses. Scored again afterwards, with each polar cell's own permittivity: 5 values are off by a mean 36%, 42% and 32%, or with signs −33%, −41% and −12%.", "1/ε of rutile, titanates and BaZrO₃ under 50 K, in r²SCAN+rVV10, PBEsol and the LDA: 6 values are off by a mean 32%, 49% and 31%, or with signs −27%, −49% and −2.7% (mark 20%). That misses.", "1/ε between undoped oxides or their axes, in r²SCAN+rVV10, PBEsol and the LDA: 20 changes are off by 23%, 24% and 26% of their mean size (mark 50%); the sign is right in 20, 20 and 20 of 20 (mark 80%). That passes. Scored again afterwards, with each polar cell's own permittivity: 20 changes are off by 24%, 26% and 26% of their mean size; the sign is right in 20, 19 and 20 of 20.", "Whether a crystal, alloy or strained film is ferroelectric when cold, in r²SCAN+rVV10, PBEsol and the LDA: it's right in 17, 15 and 17 of 19 (mark 80%). That passes.", "SrTiO₃'s permittivity between ±1 MV/cm at room temperature, from a fit that is probably extrapolated, and which of two directions in rutile a field lowers more, in r²SCAN+rVV10, PBEsol and the LDA: 1 value is off by 39%, 54% and 17%, or with signs 39%, 54% and 17% (mark 30%); the sign is right in 1, 1 and 1 of 1 (mark 100%). That misses.", "Undoped oxides' soft modes at room temperature, in r²SCAN+rVV10, PBEsol and the LDA: 11 values are off by a mean 17%, 27% and 15%, or with signs −14%, −27% and −9% (mark 15%). That misses.", "Undoped oxides' lattice constants at room temperature, in r²SCAN+rVV10, PBEsol and the LDA: 12 values are off by a mean 0.2%, 0.3% and 1.2%, or with signs −0.2%, −0.3% and −1.2% (mark 0.5%). That passes.", "Undoped oxides' optical permittivity, which for the first method is PBEsol's on its structure, in r²SCAN+rVV10, PBEsol and the LDA: 7 values are off by a mean 15%, 16% and 15%, or with signs 15%, 16% and 15% (mark 10%). That misses.", "Undoped oxides' gaps, mostly optical ones, in HSE06, the dielectric-dependent hybrid, r²SCAN+rVV10, PBEsol and the LDA: 18 values are off by a mean 8%, 6%, 29%, 42% and 40%, or with signs −2.6%, 3.0%, −29%, −42% and −40% (mark 10%); 11 changes are off by 38%, 20%, 38%, 48% and 43% of their mean size (mark 50%); the sign is right in 10, 11, 10, 9 and 10 of 11 (mark 80%). That passes.", "No superlattice has a check against measurements.", "A ferroelectric cell's permittivity is that of one frozen domain. So a dopant or strain that makes it more polar can lower it here, and yet raise it at room temperature, by bringing the Curie point nearer. No such permittivity has a check against measurements.", "A finer k-mesh moved a soft mode's force constant by up to 0.1 eV/Å² in rutile, anatase and SrTiO₃, which is about 3% of a permittivity of 100, and 30% of one of 1,000. Equivalent axes can differ by as much. Four cases were repeated whole on finer meshes, which moved their gaps by under 1%.", "In the first 63 repeats in Quantum ESPRESSO, with other potentials, PBEsol's 1/ε differed by a median 3%. Soft crystals differed more: KTaO₃'s permittivity was about 330 here and 2,500 there, and BaO's 109 and 75.", "The learned potential slightly favours polar forms. Of the first 135 cells that were searched again from another seed, two ended lower, by 1 and 4 meV per formula unit. "], "doubts": ["Some of these results are doubtful; see the notes after them."], "static_permittivity_normal_to_the_layers": {"r²SCAN+rVV10": 66.0, "PBEsol": 72.7, "LDA": 61.3}, "static_permittivity_along_a_b_c": {"r²SCAN+rVV10": [126, 126, 21.2], "PBEsol": [124, 124, 23.8], "LDA": [86.5, 86.5, 27.4]}, "mean_static_permittivity": {"r²SCAN+rVV10": 90.8, "PBEsol": 90.9, "LDA": 66.8}, "principal_static_permittivities": {"r²SCAN+rVV10": [21.2, 66.0, 185], "PBEsol": [23.8, 72.7, 176], "LDA": [27.4, 61.3, 112]}, "optical_permittivity_along_a_b_c": {"PBEsol on the r²SCAN+rVV10 structure": [5.75, 5.75, 5.26], "PBEsol": [5.75, 5.75, 5.28], "LDA": [5.79, 5.79, 5.43]}, "normal to the layers": {"static_permittivity's_numerical_range": {"r²SCAN+rVV10": [63.9, 68.3], "PBEsol": [70.1, 75.5], "LDA": [59.6, 63.2]}, "permittivity_between_fields_of_±1_MV_per_cm": {"r²SCAN+rVV10": 64.6, "PBEsol": 70.8, "LDA": 60.5}, "polarisation_gained_in_each_field_uC_per_cm2": {"r²SCAN+rVV10": [5.63, 5.63], "PBEsol": [6.18, 6.18], "LDA": [5.26, 5.26]}, "energy_stored_in_each_field_J_per_cm3": {"r²SCAN+rVV10": [2.77, 2.77], "PBEsol": [3.04, 3.04], "LDA": [2.6, 2.6]}}, "soft_mode_along_a_b_c_per_cm": {"r²SCAN+rVV10": [75, 75, 147], "PBEsol": [74, 74, 139], "LDA": [83, 83, 145]}, "its_share_of_the_ions'_permittivity": {"r²SCAN+rVV10": [0.37, 0.37, 0.11], "PBEsol": [0.3, 0.3, 0.19], "LDA": [0.14, 0.14, 0.15]}, "the_cell's_lowest_and_highest_optical_vibration_per_cm": {"PBEsol": [74, 767]}, "gap_eV": {"r²SCAN+rVV10": 2.67, "PBEsol": 2.29, "LDA": 2.31, "HSE06": 3.84, "dielectric-dependent hybrid": 3.93}, "dielectric-dependent_hybrid's_share_of_exact_exchange": 0.179, "space_group": {"r²SCAN+rVV10": "Pmm2, with a polar distortion", "PBEsol": "Pmm2, with a polar distortion", "LDA": "Pmm2, with a polar distortion"}, "a_b_c_A": {"r²SCAN+rVV10": [4.002, 4.002, 4.101], "PBEsol": [3.992, 3.992, 4.091], "LDA": [3.962, 3.962, 4.03]}, "angles_deg": {"r²SCAN+rVV10": [90.0, 90.0, 90.0], "PBEsol": [90.0, 90.0, 90.0], "LDA": [90.0, 90.0, 90.0]}, "volume_per_formula_unit_A3": {"r²SCAN+rVV10": 65.67, "PBEsol": 65.18, "LDA": 63.27}, "mean_polar_shift_of_Ti_along_a_b_c_A": {"r²SCAN+rVV10": [0.0, 0.0, -0.173], "PBEsol": [0.0, 0.0, -0.172], "LDA": [0.0, 0.0, -0.142]}, "polarisation_of_the_ions'_shifts_by_formal_charges_uC_per_cm2": {"r²SCAN+rVV10": 17.6, "PBEsol": 17.9, "LDA": 15.0}, "mean_angle_at_the_anions_that_join_octahedra_deg": {"r²SCAN+rVV10": 175.2, "PBEsol": 175.1, "LDA": 175.8}, "what_explains_them_in_r²SCAN+rVV10": {"by_element": {"Ba": {"mean_bond_A": 2.85, "shortest_bond_A": 2.79, "coordination": 11.9, "largest_shift_A": 0.1, "mean_PBEsol_born_charge_along_a_b_c_e": [2.76, 2.76, 2.85]}, "Ti": {"mean_bond_A": 1.955, "shortest_bond_A": 1.823, "coordination": 5.3, "largest_shift_A": 0.18, "mean_PBEsol_born_charge_along_a_b_c_e": [6.47, 6.47, 5.38]}, "Sn": {"mean_bond_A": 2.061, "shortest_bond_A": 2.045, "coordination": 6.0, "largest_shift_A": 0.04, "mean_PBEsol_born_charge_along_a_b_c_e": [5.28, 5.28, 4.52]}, "O": {"largest_shift_A": 0.07, "mean_PBEsol_born_charge_along_a_b_c_e": [-2.98, -2.98, -2.67]}}, "framework's_bonds": {"ideal": 48, "lost": 0, "new": 0}, "valence_edge": {"over_the_mean_potential_at_the_oxygen_cores_eV": 122.17, "elements'_shares": {"O": 0.99}}, "conduction_edge": {"over_the_mean_potential_at_the_oxygen_cores_eV": 124.84, "elements'_shares": {"Ti": 0.93, "O": 0.05}}}, "changes": {"from": "perovskite BaTiO₃, stress-free", "1000 over the mean static permittivity": {"r²SCAN+rVV10": -9.5, "PBEsol": -6.9, "LDA": 3.8, "methods_agree_on_the_sign": "no"}, "the gap, in eV": {"r²SCAN+rVV10": -0.08, "PBEsol": -0.03, "LDA": 0.18, "HSE06": -0.03, "dielectric-dependent hybrid": 0.05, "methods_agree_on_the_sign": "no"}}, "r²SCAN+rVV10_structure": {"cell_A": [[4.001, -4.001, 0.0], [0.0, 0.0, 8.202], [-8.004, -8.004, 0.0]], "fractional_positions": {"Ba": "0.5000 0.9933 0.7500; 0.5000 0.4933 0.7500; 0.0000 0.9952 0.5038; 0.0000 0.4952 0.5038; 0.5000 0.9976 0.2500; 0.5000 0.4976 0.2500; 0.0000 0.9952 0.9962; 0.0000 0.4952 0.9962", "Ti": "0.0000 0.2349 0.7500; 0.0000 0.7349 0.7500; 0.5000 0.2341 0.5030; 0.5000 0.7341 0.5030; 0.5000 0.2341 0.9970; 0.5000 0.7341 0.9970", "Sn": "0.0000 0.2506 0.2500; 0.0000 0.7506 0.2500", "O": "0.0000 0.0119 0.7500; 0.2493 0.2539 0.8735; 0.0000 0.5119 0.7500; 0.2493 0.7539 0.8735; 0.7507 0.2539 0.8735; 0.7507 0.7539 0.8735; 0.5000 0.0117 0.5037; 0.2493 0.2539 0.6265; 0.7507 0.2539 0.6265; 0.5000 0.5117 0.5037; 0.2493 0.7539 0.6265; 0.7507 0.7539 0.6265; 0.0000 0.0013 0.2500; 0.2570 0.2532 0.3797; 0.0000 0.5013 0.2500; 0.2570 0.7532 0.3797; 0.7430 0.2532 0.3797; 0.7430 0.7532 0.3797; 0.5000 0.0117 0.9963; 0.2570 0.2532 0.1203; 0.7430 0.2532 0.1203; 0.5000 0.5117 0.9963; 0.2570 0.7532 0.1203; 0.7430 0.7532 0.1203"}}, "notes_on_the_results": {"doubts": ["In r²SCAN+rVV10, PBEsol and the LDA the cell is polar, so its permittivity may be a frozen ferroelectric's, and far from that at room temperature."]}, "run_times": ["a search with the learned potential PET-MAD, 3 runs (20 to 40 atoms): 73 to 171 s each on 16 vCPUs (AMD EPYC, Intel Xeon).", "PBEsol relaxation in VASP, 4 runs (40 atoms): 197 to 606 s each on 32 vCPUs (AMD EPYC, Intel Xeon).", "PBEsol forces on displaced atoms in VASP, 3 runs (40 atoms): 1,838 to 3,162 s each on 32 vCPUs (AMD EPYC).", "r²SCAN+rVV10 relaxation in VASP (40 atoms): 1,909 s on 32 vCPUs (AMD EPYC).", "PBEsol permittivity and Born charges by perturbation theory in VASP, 2 runs (40 atoms): 2,035 to 5,767 s each on 32 vCPUs (AMD EPYC, Intel Xeon).", "r²SCAN+rVV10 forces on displaced atoms in VASP, 3 runs (40 atoms): 920 to 1,212 s each on 32 vCPUs (AMD EPYC).", "r²SCAN+rVV10 relaxation under constant forces in VASP (40 atoms): 1,081 s on 32 vCPUs (Intel Xeon).", "r²SCAN+rVV10 levels on a fine mesh in VASP (40 atoms): 693 s on 32 vCPUs (AMD EPYC).", "PBEsol relaxation under constant forces in VASP (40 atoms): 473 s on 32 vCPUs (AMD EPYC).", "PBEsol levels on a fine mesh in VASP, 2 runs (40 atoms): 404 to 466 s each on 32 vCPUs (AMD EPYC).", "LDA relaxation in VASP (40 atoms): 450 s on 32 vCPUs (AMD EPYC).", "LDA forces on displaced atoms in VASP (40 atoms): 1,637 s on 32 vCPUs (AMD EPYC).", "LDA permittivity and Born charges by perturbation theory in VASP (40 atoms): 2,165 s on 32 vCPUs (AMD EPYC).", "LDA relaxation under constant forces in VASP (40 atoms): 389 s on 32 vCPUs (AMD EPYC).", "LDA levels on a fine mesh in VASP (40 atoms): 247 s on 32 vCPUs (Intel Xeon).", "HSE06 single point in VASP, 3 runs (20 to 40 atoms): 410 to 783 s each on 32 vCPUs (AMD EPYC).", "dielectric-dependent hybrid single point in VASP (40 atoms): 914 s on 32 vCPUs (AMD EPYC).", "PBEsol relaxation in VASP, 7 runs (20 atoms): 140 to 409 s each on 16 vCPUs (AMD EPYC, Intel Xeon).", "PBEsol forces on displaced atoms in VASP, 4 runs (20 atoms): 578 to 845 s each on 16 vCPUs (AMD EPYC).", "r²SCAN+rVV10 relaxation in VASP, 2 runs (20 atoms): 628 to 1,662 s each on 16 vCPUs (AMD EPYC).", "PBEsol permittivity and Born charges by perturbation theory in VASP, 2 runs (20 atoms): 1,086 to 1,120 s each on 16 vCPUs (AMD EPYC, Intel Xeon).", "r²SCAN+rVV10 forces on displaced atoms in VASP, 4 runs (20 atoms): 716 to 1,218 s each on 16 vCPUs (AMD EPYC).", "LDA relaxation in VASP, 2 runs (20 atoms): 174 to 349 s each on 16 vCPUs (AMD EPYC, Intel Xeon).", "LDA forces on displaced atoms in VASP, 2 runs (20 atoms): 438 to 547 s each on 16 vCPUs (AMD EPYC).", "PBEsol levels on a fine mesh in VASP, 2 runs (20 atoms): 127 to 291 s each on 16 vCPUs (AMD EPYC, Intel Xeon)."]}